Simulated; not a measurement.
{"material": "amorphous Sb₅₇Se₄₃", "nominal_atomic_percent": {"Sb": 57.0, "Se": 43.0}, "how_its_cells_were_made": "A learned potential (a NEP) cooled 6 melts of about 100 atoms (starting temperature 1200 K) at 0.7 to 2.1 K/ps, under 0.3 GPa, and another, PET-MAD, annealed them. VASP, in r²SCAN+rVV10 without spin, then relaxed each glass's atoms and volume at 0 K. The melts were cooled under a load, which was chosen to bring six trial glasses near their measured densities. So fast a quench leaves more disorder than a real glass has, and the composition may really crystallise or unmix.", "cells": 6, "density": {"method": "The volume that VASP's r²SCAN+rVV10 gave after the learned potential's quench.", "known_error": "It was about 4% under the measured density in 32 chalcogenide glasses and films.", "g_per_cm3": 5.59}, "thermal_conductivity": {"method": "Calculated by the harmonic theory of Allen and Feldman, in r²SCAN+rVV10 without spin, by our plane-wave PAW DFT code. That relaxed each cell's atoms again at its volume, to 0.003 eV/Å, and found its force constants by perturbation theory, at 300 eV and Γ. They were interpolated to 4×4×4 wavevectors, with the long-ranged forces of the Born charges. Those forces are left out in cells 1 and 6, and the levels there are smeared by 0.05 eV. A mode's diffusivity sums its couplings to the others by the heat flux, and we gave that sum's delta function a Gaussian's standard deviation of 0.31 to 0.33 meV, which is four spacings of the lower half of the modes. The modes have Bose–Einstein statistics, and the structure is frozen at every temperature. Anharmonicity, the long free paths of sound waves, any electrons' heat and a film's interfaces are left out.", "known_error": "It usually reads low, and it failed its check on changes. For about 35 chalcogenide glasses and films at room temperature, it gave a median of about 0.75 of the measured value, and 0.6 to 1.15 for eight in ten. Most bulk selenides read about 0.7, as did Ge₂Sb₂Te₅, the best-measured film, while one laboratory's films and two Te-rich glasses mostly read high. It followed the changes among bulk Ge–Ga–Se glasses, but among like tellurides it did worse than assuming none. Other temperatures are unchecked, and many such glasses soften or crystallise below 600 K.", "numerical_tests": "In tests on about ten chalcogenide cells, another k-point moved the value at 300 K by up to 4%, and the recommended 500 eV by about 1% at most. Leaving out the Born charges' forces lowered it by 2 to 6%. VASP's force constants, with our own sum, gave 7% more in one cell. Twice the atoms moved GeSe₂'s by −1 ± 3%.", "cautions": ["Some of these results are doubtful; see the notes after them."], "at_300_k_w_per_m_k": 0.176, "its_standard_error_over_the_cells": 0.004, "by_cell_at_300_k_w_per_m_k": {"1": 0.182, "2": 0.162, "3": 0.183, "4": 0.17, "5": 0.187, "6": 0.173}, "thermal_diffusivity_at_300_k_mm2_per_s": 0.135, "by_temperature_w_per_m_k": {"100 K": 0.161, "150 K": 0.17, "200 K": 0.173, "250 K": 0.175, "300 K": 0.176, "400 K": 0.177, "500 K": 0.178, "600 K": 0.178}, "notes_on_the_results": {"cautions": ["In cells 1, 2 and 3, some interpolated modes away from Γ are imaginary, and are left out.", "Cell 6: Its response to a field was very uneven, or off by over 10% by the program's estimate, so it was run again without the field."]}}, "minimum_thermal_conductivity": {"method": "Cahill and Pohl's formula, for comparison, with the speeds of sound from Voigt's averages of VASP's r²SCAN+rVV10 elastic constants. For those a learned potential proposed how the ions follow a strain.", "known_error": "It reads high. For about 35 chalcogenides, the value at 300 K was a median 1.3 times the measured one, and 1.1 to 2.1 for eight in ten. Such cells' Young's moduli average about 14% under the measured ones, so the speeds are probably a little low.", "longitudinal_and_transverse_speeds_km_per_s": [2.42, 1.3], "at_300_k_w_per_m_k": 0.28, "at_high_temperature_w_per_m_k": 0.29}, "thermodynamics": {"method": "Our harmonic sums over the same r²SCAN+rVV10 modes of our DFT code, at constant volume.", "known_error": "They weren't checked against measurements. They leave out anharmonicity, expansion, the glass transition and the configurational entropy.", "heat_capacity_j_per_g_k": {"100 K": 0.191, "150 K": 0.216, "200 K": 0.226, "250 K": 0.231, "300 K": 0.234, "400 K": 0.237, "500 K": 0.239, "600 K": 0.239}, "vibrational_entropy_at_300_k_j_per_k_and_mole_of_atoms": 46.1, "zero_point_energy_mev_per_atom": 20.4}, "vibrations": {"method": "Our sums over the same harmonic r²SCAN+rVV10 modes and Allen–Feldman diffusivities of our DFT code, with the cells pooled. A participation ratio is 1 where all atoms share a mode's energy equally.", "known_error": "They weren't checked against measurements. In four cells of various glasses, VASP's wavenumbers agreed within about 5 cm⁻¹ (root mean square). So small a cell describes the lowest band poorly, and overstates a localised mode's participation ratio.", "columns": ["per cent of the modes", "their mean diffusivity in mm²/s", "per cent of the conductivity at 300 K", "their mean participation ratio at Γ", "per cent of the infrared intensity at Γ, by the Born charges of cells 2, 3, 4 and 5"], "by_wavenumber_per_cm": {"0 to 20": [2.6, 0.556, 10.9, 0.41, 0.6], "20 to 40": [10.2, 0.308, 23.9, 0.51, 4.0], "40 to 60": [13.9, 0.211, 22.4, 0.51, 6.8], "60 to 80": [13.3, 0.156, 15.8, 0.47, 7.7], "80 to 100": [11.1, 0.115, 9.6, 0.38, 11.8], "100 to 120": [6.3, 0.073, 3.5, 0.23, 10.1], "120 to 140": [5.5, 0.048, 2.0, 0.15, 8.4], "140 to 160": [10.4, 0.046, 3.5, 0.21, 14.2], "160 to 180": [10.0, 0.052, 3.8, 0.22, 16.7], "180 to 200": [8.6, 0.051, 3.1, 0.2, 11.7], "200 to 220": [7.0, 0.029, 1.4, 0.14, 7.1], "220 to 240": [1.0, 0.004, 0.0, 0.04, 0.8], "240 to 260": [0.1, 0.0, 0.0, 0.02, 0.1]}}, "dielectric_response": {"method": "Perturbation theory in r²SCAN+rVV10 by our DFT code, on one shifted k-point, with the ions' part from the harmonic modes at Γ. One soft mode can dominate that part in a cell, so these are medians over cells 2, 3, 4 and 5.", "known_error": "These weren't checked against measurements, and defect levels in a quenched cell's gap can inflate them. In 99 chalcogenide cells the electronic constant was a median 6% above that of a method in VASP, and the static one 9%. In cells 2, 3, 4 and 5, the program warned that the k-points may be too few for this response.", "electronic_dielectric_constant": 17.3, "static_dielectric_constant": 39.8, "mean_born_charges_e": {"Sb": 1.91, "Se": -2.54}}, "notes_on_the_results": {"remarks": ["1 of the 6 melts showed Bragg peaks at first, and ended amorphous only when cooled again, faster."]}, "run_times": ["r²SCAN+rVV10 relaxation, perturbation theory and Allen–Feldman sums in our DFT code, 2 runs (98 to 102 atoms): 976 to 990 s each on 16 vCPUs (AMD EPYC).", "r²SCAN+rVV10 relaxation, perturbation theory with a field and Allen–Feldman sums in our DFT code, 5 runs (98 to 102 atoms): 914 to 3,295 s each on 16 vCPUs (AMD EPYC)."]}